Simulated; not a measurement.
{"formula": "Ag2HgGeTe3Se", "space_group": "Cm", "property": "Seebeck coefficient against doping and temperature", "of": {"carriers": "holes"}, "method": {"name": "Boltzmann equation at a constant relaxation time, on HSE06's bands with spin–orbit coupling, as our own script fitted them to its levels and r²SCAN's", "program": "The DFT code and BoltzTraP2 26.3.1", "known_error": "In our tests on five undoped semimetals at 300 K, it had the wrong sign in two, and missed the measured coefficients by 8 to 79 μV/K, while it gave another, Fe₂VAl, a false gap of about 1 eV. In our tests on 16 doped crystals with gaps under 1 eV in r²SCAN, it missed 66 measured coefficients by 20 μV/K in the median, and nine in ten by under 70."}, "notes": ["BoltzTraP2 interpolated the bands from 323 k-points that symmetry leaves distinct, and misses further points near the edges by about 2 meV.", "The undoped values hang on the gap, and the coefficient above all on the assumption that electrons and holes have the same relaxation time. At 300 K they hold only for a perfect crystal, since a real one's defects can outnumber so few carriers.", "Each mass is that of one parabolic band with as many holes and the same conductivity or Seebeck coefficient. Those are of the holes alone, and count the undoped crystal's own among them.", "The values without an axis are for grains of all orientations side by side. In so low a symmetry the axes are the conductivity's principal ones, which are found anew at each doping and temperature.", "While one sign of carrier conducts, the coefficient depends on how the relaxation time changes with energy, and not on its length. The second set of values has scattering in proportion to the density of states, which in doped crystals missed measurements by more, nearly always falling short, and sometimes had the wrong sign.", "Doping only moves the Fermi level in the static crystal's bands, which is crude at 10²¹ per cm³. Phonon drag and polarons are left out, and whether the crystal can be so doped or so heated isn't calculated.", "The remaining notes are on the crystal's structure and ground state.", "The ground state's two gaps alone don't show whether spin–orbit coupling has inverted the bands.", "r²SCAN+rVV10 puts Cu's and Ag's filled d levels too high, so such a compound's gap is typically 0.6 to 1.1 eV too narrow, and can close.", "With spin–orbit coupling a gap in r²SCAN+rVV10 is usually too narrow, unless the bands are inverted, so it needn't be nearer the real one than the gap without."], "caution": "Some of these results are doubtful; see the notes after them.", "values": {"net_doping_per_cm3": [1e+18, 1e+19, 1e+20, 1e+21], "seebeck_coefficient_microvolt_per_K": {"300 K": [330, 165, 82, 44], "600 K": [368, 296, 156, 81], "900 K": [-81, 306, 222, 110]}, "seebeck_coefficient_with_scattering_by_density_of_states_microvolt_per_K": {"300 K": [243, 71, 23, 4], "600 K": [47, 168, 52, 8], "900 K": [-212, 29, 88, 19]}, "seebeck_coefficient_by_axis_microvolt_per_K": {"best conducting": {"300 K": [325, 158, 74, 42], "600 K": [369, 283, 145, 75], "900 K": [-66, 298, 210, 103]}, "second": {"300 K": [324, 159, 81, 44], "600 K": [382, 290, 153, 81], "900 K": [-33, 317, 217, 111]}, "third": {"300 K": [377, 212, 103, 46], "600 K": [333, 344, 184, 87], "900 K": [-160, 301, 252, 118]}}, "conductivity_over_relaxation_time_1e18_per_ohm_m_s": {"300 K": [0.099, 0.82, 5.4, 37], "600 K": [0.076, 0.62, 5.0, 35], "900 K": [0.34, 0.57, 4.5, 34]}, "conductivity_over_relaxation_time_by_axis_1e18_per_ohm_m_s": {"best conducting": {"300 K": [0.15, 1.2, 7.0, 42], "600 K": [0.1, 0.85, 6.3, 40], "900 K": [0.41, 0.73, 5.6, 38]}, "second": {"300 K": [0.12, 0.97, 5.9, 39], "600 K": [0.085, 0.71, 5.5, 38], "900 K": [0.32, 0.62, 4.9, 36]}, "third": {"300 K": [0.031, 0.31, 3.2, 29], "600 K": [0.039, 0.31, 3.2, 28], "900 K": [0.27, 0.37, 3.1, 27]}}, "undoped_seebeck_coefficient_microvolt_per_K": {"300 K": -270, "600 K": -201, "900 K": -164}, "undoped_seebeck_coefficient_with_scattering_by_density_of_states_microvolt_per_K": {"300 K": -572, "600 K": -316, "900 K": -218}, "undoped_seebeck_coefficient_by_axis_microvolt_per_K": {"best conducting": {"300 K": -207, "600 K": -172, "900 K": -151}, "second": {"300 K": -239, "600 K": -174, "900 K": -140}, "third": {"300 K": -454, "600 K": -288, "900 K": -212}}, "undoped_conductivity_over_relaxation_time_1e18_per_ohm_m_s": {"300 K": 0.00044, "600 K": 0.052, "900 K": 0.37}, "undoped_conductivity_over_relaxation_time_by_axis_1e18_per_ohm_m_s": {"best conducting": {"300 K": 0.00057, "600 K": 0.065, "900 K": 0.45}, "second": {"300 K": 0.00046, "600 K": 0.052, "900 K": 0.35}, "third": {"300 K": 0.00028, "600 K": 0.039, "900 K": 0.31}}, "undoped_carriers_of_each_sign_per_cm3": {"300 K": 1300000000000000.0, "600 K": 2.1e+17, "900 K": 1.9e+18}, "fermi_level_below_the_valence_band_top_eV": {"300 K": [-0.03, 0.04, 0.16, 0.42], "600 K": [-0.15, -0.02, 0.13, 0.4], "900 K": [-0.23, -0.12, 0.08, 0.37]}, "conductivity_mass_in_electron_masses": {"300 K": [0.28, 0.34, 0.53, 0.77], "600 K": [0.43, 0.45, 0.56, 0.8], "900 K": [0.55, 0.56, 0.62, 0.84]}, "seebeck_mass_in_electron_masses": {"300 K": [0.28, 0.33, 0.62, 1.5], "600 K": [0.46, 0.5, 0.7, 1.4], "900 K": [0.68, 0.7, 0.84, 1.3]}, "highest_power_factor_over_relaxation_time_1e10_W_per_m_K2_s": {"300 K": 7.0, "600 K": 23, "900 K": 40}, "doping_at_that_power_factor_per_cm3": {"300 K": 1e+21, "600 K": 1e+21, "900 K": 1e+21}, "seebeck_coefficient_at_that_power_factor_microvolt_per_K": {"300 K": 44, "600 K": 81, "900 K": 110}, "with_a_coefficient_of_at_least_100_microvolt_per_K": {"highest_power_factor_over_relaxation_time_1e10_W_per_m_K2_s": {"300 K": 3.2, "600 K": 18}, "doping_at_that_power_factor_per_cm3": {"300 K": 5e+19, "600 K": 4e+20}, "seebeck_coefficient_at_that_power_factor_microvolt_per_K": {"300 K": 100, "600 K": 101}}, "gap_of_these_bands_eV": 0.38}, "structure": {"cell": {"a": 8.817, "b": 8.832, "c": 7.516, "beta": 125.12}, "sites": [["Ag", "4b", 0, 0.2281, 0], ["Hg", "2a", 0.5677, 0, 0.4985], ["Ge", "2a", 0.0339, 0, 0.4704], ["Te", "2a", 0.669, 0, 0.2062], ["Te", "4b", 0.1263, 0.2314, 0.7312], ["Se", "2a", 0.1574, 0, 0.2621]], "relaxed_in": "r²SCAN+rVV10", "starting_structure": "a calculated one from the Open Quantum Materials Database"}, "ground_state": {"method": "r²SCAN+rVV10", "program": "dft", "energy_above_hull_meV_per_atom": 27, "magnetic_order": "none"}, "notes_on_the_results": {"notes": ["The bands are r²SCAN's, corrected by a fit to HSE06's own levels at 38 k-points. Near the edges the fit misses a point that is left out of it by about 7 meV, on average.", "The bands have a gap of 0.38 eV, against a gap of 0.09 eV in r²SCAN with spin–orbit coupling. HSE06 was made self-consistent on a thin k-mesh, which can widen a narrow gap by about 0.05 eV.", "Within 0.3 eV of their top, the valence bands have maxima at Γ (one valley).", "The undoped crystal's own electrons and holes change the coefficient by 10 μV/K or more up to 10¹⁸ per cm³ at 600 K and up to 10¹⁹ at 900 K, and the second set's often at heavier doping and lower temperature too. Those values, of which some even have their sign reversed, hang on the gap, and on giving electrons and holes the same relaxation time.", "The highest power factor is sought among the dopings of 10¹⁷ to 10²¹ per cm³ that give the coefficient the carriers' own sign, and leave the Fermi level within 0.5 eV of the gap. At 300, 600 and 900 K it is still rising at one of those limits. At 300 and 600 K its coefficient is under 100 μV/K in size, so the carriers' own conduction of heat would leave a poor thermoelectric.", "The remaining notes are on the crystal's structure and ground state.", "The crystal's relaxation moved far from the starting structure."]}, "run_times": {"this_property": ["r²SCAN single point, 2 runs (8 atoms): 7 s (36 k-points) and 22 s (180 k-points) on 4 vCPUs (Intel Xeon).", "r²SCAN single point with band energies (8 atoms, 100 k-points, bands at 146 k-points): 20 s on 16 vCPUs (Intel Xeon).", "r²SCAN single point with band energies, 2 runs (8 atoms, 100 k-points, bands at 5 k-points): 19 s each on 4 vCPUs (Intel Xeon).", "r²SCAN+SOC single point with band energies, 9 runs (8 atoms, 75 k-points): from 30 s (bands at 4 k-points) to 3.5 min (bands at 81 k-points) on 16 vCPUs, summing to 13 min.", "Gaussian-process model of a hybrid's correction to the bands, 3 runs: 2 to 3 s each on 4 vCPUs (Intel Xeon), summing to 7 s.", "HSE06+SOC single point with band energies, 2 runs (8 atoms, 16 k-points, light settings): 5.2 min (bands at 12 k-points) and 7.9 min (bands at 18 k-points) on 16 vCPUs (AMD EPYC).", "BoltzTraP2, band interpolation and Boltzmann transport (8 atoms, 10 bands, 323 irreducible k-points): 20 s on 4 vCPUs (Intel Xeon).", "BoltzTraP2, band interpolation and search for valleys (8 atoms, 10 bands, 323 irreducible k-points): 16 s on 4 vCPUs (Intel Xeon).", "Together these used 7.2 vCPU-hours."]}}